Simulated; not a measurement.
{"fragment": "cyclo[CH(SiCl2)CHCHCHCH]", "formula": "SiC5H5Cl2", "face": "IrSi(011)", "about": "Part of a network of reactions for the thermal atomic layer deposition of IrSi on itself. The slab was cut from the crystal at rev-vdW-DF2's lattice (a = 5.556, b = 3.295, c = 6.265 Å), and is 7.4 Å thick, with its lowest 50% of atoms held and Si outermost. In rev-vdW-DF2 it had the lowest surface energy, by only 1 to 3%, of 38 endings of 9 low-index faces that aren't polar, each in its smallest cell, at chemical potentials midway between those of the film's equilibria with its two neighbouring solids. In rev-vdW-DF2's tests of this slab with Cl, CO and an adatom, a finer k-mesh than the energies' moved an energy of adsorption by up to 0.03 eV (1.6%), and more held layers by 0.07 eV (4.1%), where the percentages are of those energies' mean size.", "method": "Plane-wave PAW DFT. rev-vdW-DF2 made the structures and vibrations, from starts that learned potentials proposed, and r²SCAN+rVV10, optB88-vdW and RPBE are single points on those structures. optB88-vdW is close kin to rev-vdW-DF2, so their agreement shows little, and RPBE has no dispersion, so it binds large fragments too weakly. A star marks what is adsorbed. Each fragment is alone in its cell on a clean face, where a film that grows is crowded and rough. Energies are electronic, with no zero-point energy unless they say so. The slab is Ir48Si48, with its lowest 48 atoms held, in a cell of 1.57 nm² by 25 Å, with a dipole correction. Its k-mesh is 2×2 shifted for structures and 2×2 shifted for energies, which are extrapolated from a Gaussian smearing of 0.2 eV. Each energy had a search for lower electronic states. rev-vdW-DF2's also tested for a magnet, and the other methods have spin only where it found one. Free molecules and solids were relaxed in rev-vdW-DF2 too, in cells and meshes of their own, and each method has one cutoff for them and the slab. Atoms count as bonded within 1.22 times the sum of their covalent radii plus 0.1 Å, and hollows of different stacking aren't told apart. Wavenumbers are with the slab held still, so by the reduced mass the stretch of a bond to one of its atoms is too low, by up to about half where that atom is much the lighter.", "search": "The learned potential PET-MAD relaxed 112 starts, which were made by docking it at random sites. It then tried 96 changes to the lowest. Another learned potential relaxed 144 more starts. DFT relaxed 4 of the proposed structures.", "known_errors": ["Against 9 binding energies of H, O and small molecules on Ru, Rh and Ir, derived from measurements, the mean absolute error was 0.33 eV (29% of the mean size) in rev-vdW-DF2, 0.49 (43%) in r²SCAN+rVV10, 0.33 (29%) in optB88-vdW and 0.29 (25%) in RPBE. In rev-vdW-DF2, all of them were too strong. RPBE's error is mostly that of NH₃ and two alkanes, which it binds too weakly or not at all. In rev-vdW-DF2, 7 differences between them of over 0.2 eV (0.61 on average) were 25% off, and 100% had the right sign. So rev-vdW-DF2 missed our pass mark (0.2 eV and 25%, with differences under 50% off and 85% right in sign). Trends between faces are barely tested. No measured case had a halogen, a precursor or a large ligand, or was on Mo or a compound.", "A random 75 early fragments were searched again, about three times as hard and from another seed. In rev-vdW-DF2 that found a state over 0.1 eV lower (3% of a mean formation energy) in 6 of them, by at most 0.8 eV. The larger ones among them had had about 50 to 65 starts on PET-MAD, where later ones have 112."], "first_starts_that_became_something_else_on_PET-MAD": {"cyclo[CH(SiCl)CHCHCHCH]* + Cl*": 15, "(Cp)* + SiCl2*": 6, "[Cl][Si]1[CH]2[CH][CH][CH][CH]21* + Cl*": 3, "cyclo[CCHCH(SiCl2)CHCH]* + H*": 1, "others": 3}, "formation_energy_eV": {"reaction": "2 HCl(g) + SiH4(g) + 5 CH4(g) → cyclo[CH(SiCl2)CHCHCHCH]* + 10.5 H2(g)", "rev-vdW-DF2": 1.27, "r²SCAN+rVV10": 1.51, "optB88-vdW": 1.39, "RPBE": 4.14, "range": "2.87 eV, 138% of their mean size (0.24 eV without RPBE)", "signs": "agree"}, "in_rev-vdW-DF2": {"bonded": "Si to 1 Ir; C to 1 Si (×2); C to 1 Ir (×2)", "bonds_to_the_slab_Å": {"Si2–Ir(s)": [2.35], "C6–Si(s)": [1.94], "C8–Ir(s)": [2.35], "C10–Ir(s)": [2.46], "C12–Si(s)": [1.95]}, "own_bonds_Å": {"Cl1–Si2": 2.12, "Si2–Cl3": 2.12, "Si2–C4": 1.88, "C4–C6": 1.56, "C6–C8": 1.51, "C8–C10": 1.4, "C4–C12": 1.56, "C10–C12": 1.51}, "bader_charge_e": -0.89, "bader_charges_e": {"Cl1": -0.73, "Si2": 2.29, "Cl3": -0.74, "C4": -0.62, "C6": -0.59, "C8": -0.09, "C10": -0.09, "C12": -0.57}, "work_function_eV": {"clean": 4.95, "with_it": 4.76}, "d_band_centre_of_the_bonded_atoms_when_clean_eV": -2.11, "largest_move_of_a_slab_atom_Å": 0.26, "poses_and_their_eV_above_it_on_the_structures_mesh": [["Si to 1 Ir; C to 1 Si (×2); C to 1 Ir (×2)", 0.0], ["Si to 1 Ir; C to 1 Si (×2); C to 1 Ir (×2)", 0.44], ["Si to 1 Ir and 1 Si; Cl to 1 Si; C to 1 Si (×2); C to 1 Ir (×2)", 0.51], ["Si to 1 Ir; Cl to 1 Si; C to 1 Ir (×2); C to 1 Si (×2)", 0.53]], "structure_Å": "Cl1 0.00 0.00 2.35; Si2 1.88 0.51 1.52; Cl3 2.21 2.46 2.27; C4 3.09 -0.59 2.45; H5 3.02 -0.44 3.54; C6 4.55 -0.31 1.96; H7 5.16 0.21 2.71; C8 5.07 -1.68 1.59; H9 6.14 -1.91 1.58; C10 4.08 -2.66 1.70; H11 4.27 -3.74 1.70; C12 2.75 -2.05 2.06; H13 2.17 -2.61 2.81; Ir(s) 2.33 0.08 -0.75; Si(s) 4.62 0.44 0.18; Ir(s) 4.38 -1.96 -0.64; Si(s) 2.07 -2.20 0.24"}, "run_times": ["a search for a fragment's poses with the learned potential PET-MAD (109 atoms): 644 s on 16 vCPUs (AMD EPYC).", "relaxations with a learned potential, and not DFT (109 atoms): 14 s on one shared H100.", "rev-vdW-DF2 relaxation of a slab, 5 runs (96 to 109 atoms): 55 to 337 s each on 16 vCPUs (AMD EPYC, Intel Xeon).", "rev-vdW-DF2 single point on a slab, with a search for lower electronic states, 3 runs (96 to 109 atoms): 29 to 323 s each on 16 vCPUs (AMD EPYC).", "r²SCAN+rVV10 single point on a slab, with a search for lower electronic states, 2 runs (96 to 109 atoms): 116 to 263 s each on 16 vCPUs (AMD EPYC, Intel Xeon).", "optB88-vdW single point on a slab, with a search for lower electronic states, 2 runs (96 to 109 atoms): 31 to 67 s each on 16 vCPUs (AMD EPYC, Intel Xeon).", "RPBE single point on a slab, with a search for lower electronic states, 2 runs (96 to 109 atoms): 21 to 57 s each on 16 vCPUs (AMD EPYC, Intel Xeon).", "rev-vdW-DF2 force constants of an adsorbate by finite differences in the DFT code, 3 runs (109 atoms): 759 to 2,722 s each on 16 vCPUs (Intel Xeon)."]}